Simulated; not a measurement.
{"formula": "Bi2O2(SO4)", "space_group": "C2/c", "property": "elastic stiffness", "method": {"name": "r²SCAN, from the stresses under strains of about 1% with the atoms relaxed, at 0 K", "program": "dft", "known_error": "In our tests of r²SCAN on semiconductors and insulators without moments, the bulk modulus was typically 6% from the measured one (167 crystals), and the shear modulus 4%, mostly too high (57)."}, "notes": ["The constants are the independent ones, in Voigt's notation, with x along a and y in the plane of a and b.", "The first three moduli are a polycrystal's, as Hill's means of Reuss's and Voigt's bounds, and they give the sound speeds and the Debye temperature. The hydrostatic bulk modulus is a single crystal's, in the limit of zero pressure. The minimum conductivity is Cahill's estimate of what vibrations alone would carry in the same solid fully disordered, at high temperature, and isn't the crystal's.", "An elastically stable crystal can still have unstable vibrations.", "The values leave out spin–orbit coupling.", "The remaining notes are on the crystal's structure and ground state.", "With spin–orbit coupling a gap in r²SCAN is usually too narrow, so it needn't be nearer the real one than the gap without."], "values": {"bulk_modulus_GPa": 92.4, "shear_modulus_GPa": 40.5, "young_modulus_GPa": 106, "poisson_ratio": 0.31, "elastically_stable": true, "elastic_constants_GPa": {"C11": 158, "C12": 81.0, "C13": 73.0, "C22": 117, "C23": 57.2, "C33": 148, "C44": 59.6, "C55": 39.7, "C66": 40.8, "C15": -8.6, "C25": 2.6, "C35": 2.6, "C46": -4.4}, "density_g_per_cm3": 7.68, "hydrostatic_bulk_modulus_GPa": 90.9, "bulk_modulus_bounds_GPa": [90.9, 94.0], "shear_modulus_bounds_GPa": [38.8, 42.2], "universal_anisotropy_index": 0.47, "bulk_over_shear_modulus": 2.28, "young_moduli_along_x_y_z_GPa": [89.5, 71.5, 109], "linear_compressibilities_along_x_y_z_per_TPa": [1.78, 5.46, 3.77], "longitudinal_sound_speed_km_per_s": 4.37, "transverse_sound_speed_km_per_s": 2.3, "mean_sound_speed_km_per_s": 2.57, "debye_temperature_K": 324, "minimum_lattice_thermal_conductivity_W_per_m_K": 0.9}, "structure": {"cell": {"a": 14.228, "b": 4.229, "c": 8.189, "beta": 106.65}, "sites": [["Bi", "8f", 0.1678, -0.0116, 0.0835], ["S", "4e", 0, 0.45, 0.25], ["O", "8f", 0.0084, 0.2461, 0.4006], ["O", "8f", 0.09, 0.3559, 0.7825], ["O", "8f", 0.2481, 0.4734, 0.6221]], "relaxed_in": "r²SCAN", "starting_structure": "a calculated one from the Open Quantum Materials Database"}, "ground_state": {"method": "r²SCAN", "program": "dft", "energy_above_hull_meV_per_atom": 0, "magnetic_order": "none"}, "notes_on_the_results": {"notes": ["The remaining notes are on the crystal's structure and ground state.", "Without spin–orbit coupling, a wide gap in r²SCAN of an oxide of Bi is typically within about 10% of the measured edge of absorption."]}, "run_times": {"this_property": ["r²SCAN relaxation in a fixed cell for the elastic constants, 9 runs (18 atoms, 80 k-points): from 16 s (3 steps) to 1.7 min (8 steps) on 16 vCPUs, summing to 6.3 min."]}}